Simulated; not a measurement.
{"formula": "LiMn3(HSeO3)6(SeO3)2", "space_group": "R-3", "property": "refractive index and optical absorption", "method": {"name": "r²SCAN+U by independent particles, moved to HSE06's gap, without excitons, local fields, phonons or spin–orbit coupling", "program": "dft", "known_error": "We have no test on magnets, and in our tests on 54 other crystals with direct gaps over 1.2 eV, it missed the refractive index measured below the gap by 3% on average."}, "notes": ["In a magnet one shift for all transitions is crude, and those within an ion's own shell, which colour many such crystals, are missing.", "The onsets share the error of HSE06's gap. In our tests on 44 magnetic insulators of 3d metals, HSE06 missed the measured gap, mostly an edge of absorption, by 0.7 eV on average, and was usually too wide.", "Coordinates of k are in the reciprocal axes of the conventional cell.", "The remaining notes are on the crystal's structure and ground state.", "In our tests on oxides, the gap in r²SCAN with a U missed measured ones by 0.5 eV on average, and was about as often too wide as too narrow.", "r²SCAN+U can choose the wrong magnetic order, or give one to a crystal that really has none."], "structure": {"cell": {"a": 11.136, "c": 14.955}, "sites": [["Li", "3a", 0, 0, 0], ["Mn", "9e", 0.5, 0, 0], ["H", "18f", 0.0869, 0.2571, 0.9086], ["Se", "6c", 0, 0, 0.3294], ["Se", "18f", 0.0368, 0.2844, 0.1182], ["O", "18f", -0.0009, 0.2758, 0.2269], ["O", "18f", 0.0117, 0.745, 0.2546], ["O", "18f", 0.0537, 0.1528, 0.3849], ["O", "18f", 0.072, 0.8902, 0.9182]], "relaxed_in": "r²SCAN+U (U = 1.7 eV on Mn)", "starting_structure": "a measured one from the Crystallography Open Database"}, "values": {"refractive_index_at_long_wavelengths": 1.83, "electronic_permittivity": 3.37, "refractive_index_at_589_nm": 1.88, "birefringence_at_long_wavelengths": 0.006, "birefringence_at_589_nm": 0.004, "abbe_number": 25, "onset_of_direct_absorption_at_1_per_μm_eV": 3.41, "onset_above_band_gap_eV": 0.13, "onset_of_direct_absorption_at_10_per_μm_eV": 4.68, "direct_absorption_at_589_nm_per_μm": 0, "efficiency_of_an_ideal_solar_cell_0.5_μm_thick_by_direct_absorption_percent": 1.7}, "ground_state": {"method": "r²SCAN+U", "program": "dft", "energy_above_hull_meV_per_atom": 0, "magnetic_order": "ferromagnetic"}, "notes_on_the_results": {"notes": ["Every transition is moved up by 1.51 eV, which makes the least direct gap 3.28 eV, as in HSE06. That is also its band gap, to within 0.02 eV.", "The transition across r²SCAN+U's least direct gap, at the zone-boundary point k = (0, 0, 1.5), is forbidden or nearly so: its Kane energy 2|p|²/m is under 0.01 eV. The first transition at that point whose mean Kane energy is 1 eV or more lies 1.59 eV higher.", "The polarisations' onsets lie close together: their spread, from where one reaches 1 per μm to where all do, is 0.06 eV.", "Up to 10 eV, the mean ε₂, smoothed by 0.1 eV, has peaks of 0.87 at 4.8 eV and 4.6 at 8.3 eV."]}, "run_times": {"this_property": ["HSE06 single point with band energies (42 atoms, 3×3×3 k-mesh, bands at 4 k-points, spin-polarised): 81 s on 32 vCPUs (AMD EPYC).", "r²SCAN+U single point with independent-particle optics (42 atoms, 128 k-points, 302 bands, k·p interpolation between the k-points, spin-polarised): 3.0 min on 16 vCPUs (AMD EPYC).", "r²SCAN+U single point with independent-particle optics (42 atoms, 128 k-points, 1 k-point for the optics, 73 empty bands, spin-polarised): 2.3 min on 16 vCPUs (AMD EPYC).", "Together these used 2.1 vCPU-hours."]}}